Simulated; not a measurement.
{"material": "amorphous Zr₀.₇Si₀.₃O₁.₇₁N₀.₁₉ on GaN", "family": "amorphous insulators on GaN and silicon carbide", "design": {"channel": "GaN", "host": "Zr", "guest": "Si", "share": 0.3, "nitrogen": 0.1}, "what": "one cell of amorphous Zr₀.₇Si₀.₃O₁.₇₁N₀.₁₉", "formula": "Zr25N6O63Si11", "method": "Quenched from the melt with the learned potential PET-MAD, which also gave the vibrations, and relaxed with its cell in r²SCAN (our DFT code). The gap with vibrations is from one snapshot, so its difference from the gap at rest is noisy. A gap is at Γ. It passes over one filled level for every 20 anions, and up to as many empty ones that are spread over fewer than ten atoms. The optical permittivity is from r²SCAN in VASP.", "check_against_measurements": {"summary": "Barriers for holes were compared with 18 photoemission values from three groups, mostly of simple oxides on GaN. A change of insulator within one group's values was 0.63 eV off, against 1.03 eV for predicting no change, but among the metal oxides alone it was hardly better than predicting no change. Barriers for electrons failed the same check (1.6 eV off, no better than no change), and oxynitrides, the interface's own dipole and the other properties are unchecked.", "properties": {"barrier for holes": {"bar": "missed, with an error in a change of 0.63 eV, where 0.5 was allowed and predicting no change gives 1.03", "least_change_taken_as_resolved": "0.65 eV"}}, "failed": {"barrier for electrons": "an error in a change of 1.63 eV, against a bar of 0.50 and 1.60 for predicting no change"}}, "known_limit": "Against 12 measured cases on GaN and SiC, ten of this method's conduction edges were within about 0.8 eV, as often high as low. MgO's was about 3 eV too low, and that of an oxide of Al and Ti 1.5 eV too high. So a change in the barrier for electrons between insulators was no better than predicting none.", "caveats": ["By our own rule, a cell is partly crystallised if its cations' strongest Bragg peak is over half a perfect crystal's. Glassy ones have 0.15 to 0.4 of it, and some lie between.", "The hybrid's gaps of these glasses can miss those of real films by about 2 eV either way. Silica's is 9.9 eV against a measured 8.9 (Afanas'ev and Stesmans, 2000), and MgO's barriers on GaN are 2.3 eV for holes and 0.1 for electrons, against a measured 1.2 and 2.8 (Supardan and colleagues, 2019)."], "quench_ps": 13.8, "partly_crystallised": false, "density_g_cm3": 4.114, "optical_permittivity_zz": 3.581, "gap_ev": {"r2scan": 3.675, "hse06": 4.62, "dielectric_dependent_pbe0": 5.633, "dielectric_dependent_pbe0_with_vibrations": 5.481}, "cations": {"Si": {"anions_around": 4.0, "median_bond_angstrom": 1.631}, "Zr": {"anions_around": 6.2, "median_bond_angstrom": 2.124}}, "largest_force_left_ev_angstrom": 0.048, "structure_from_learned_potential": {"lattice_angstrom": [[11.364, 0.0, 0.0], [0.0, 11.364, 0.0], [0.0, 0.0, 11.364]], "sites_fractional": [["O", 0.6647, 0.796, 0.6968], ["O", 0.6574, 0.9847, 0.5074], ["O", 0.0941, 0.4182, 0.6127], ["O", 0.5553, 0.6808, 0.857], ["O", 0.9502, 0.8379, 0.8356], ["O", 0.3349, 0.7802, 0.4748], ["Zr", 0.6686, 0.1135, 0.9042], ["Zr", 0.3812, 0.1692, 0.4345], ["Zr", 0.8435, 0.7836, 0.7101], ["O", 0.5952, 0.7196, 0.0713], ["Zr", 0.7016, 0.6095, 0.9643], ["O", 0.0963, 0.8126, 0.391], ["N", 0.9115, 0.2252, 0.1217], ["Zr", 0.9142, 0.2969, 0.6499], ["Zr", 0.5267, 0.3074, 0.1088], ["O", 0.7996, 0.7574, 0.0081], ["Si", 0.1234, 0.3276, 0.4994], ["O", 0.3318, 0.0393, 0.548], ["O", 0.403, 0.3463, 0.4555], ["O", 0.0361, 0.6145, 0.7226], ["Si", 0.1491, 0.3278, 0.9965], ["Si", 0.235, 0.956, 0.907], ["Zr", 0.7219, 0.5626, 0.5307], ["O", 0.8097, 0.6308, 0.8138], ["N", 0.15, 0.3875, 0.3689], ["O", 0.3673, 0.7342, 0.0209], ["Zr", 0.8148, 0.789, 0.3783], ["O", 0.6519, 0.3168, 0.2323], ["O", 0.4872, 0.184, 0.951], ["N", 0.9875, 0.2651, 0.4739], ["Si", 0.9503, 0.1546, 0.9939], ["O", 0.0513, 0.6832, 0.0359], ["O", 0.4261, 0.5784, 0.4632], ["O", 0.1067, 0.444, 0.9309], ["Zr", 0.1999, 0.0974, 0.6649], ["O", 0.8775, 0.9491, 0.3931], ["Si", 0.1094, 0.5639, 0.6135], ["N", 0.457, 0.9675, 0.3466], ["O", 0.9271, 0.6702, 0.3173], ["Si", 0.3479, 0.1811, 0.9177], ["O", 0.0656, 0.6039, 0.4861], ["O", 0.7082, 0.0428, 0.1669], ["O", 0.1532, 0.9952, 0.8016], ["Zr", 0.788, 0.3619, 0.1178], ["Zr", 0.6946, 0.87, 0.1095], ["Si", 0.4684, 0.4541, 0.3939], ["Si", 0.7265, 0.0431, 0.6185], ["O", 0.8689, 0.8685, 0.1797], ["O", 0.0246, 0.1608, 0.6686], ["O", 0.4455, 0.1778, 0.2088], ["Zr", 0.011, 0.2883, 0.2842], ["O", 0.2913, 0.2985, 0.9819], ["Zr", 0.5058, 0.7889, 0.3772], ["Zr", 0.211, 0.7281, 0.1096], ["O", 0.4476, 0.7145, 0.653], ["O", 0.8025, 0.4058, 0.5416], ["O", 0.8577, 0.3857, 0.2881], ["O", 0.612, 0.4539, 0.4215], ["N", 0.5889, 0.4795, 0.0463], ["O", 0.6189, 0.5648, 0.6657], ["O", 0.8441, 0.501, 0.014], ["O", 0.8449, 0.703, 0.5468], ["Zr", 0.625, 0.0459, 0.3405], ["Si", 0.3565, 0.6629, 0.556], ["O", 0.6516, 0.0847, 0.7328], ["O", 0.3155, 0.1741, 0.7823], ["O", 0.0251, 0.108, 0.3136], ["O", 0.1644, 0.8708, 0.9965], ["O", 0.6504, 0.942, 0.9417], ["O", 0.3579, 0.9057, 0.8533], ["Si", 0.5729, 0.69, 0.7157], ["Zr", 0.8876, 0.0454, 0.2183], ["O", 0.2798, 0.5571, 0.0898], ["O", 0.1351, 0.3447, 0.1405], ["O", 0.248, 0.601, 0.6205], ["O", 0.7946, 0.1687, 0.5783], ["O", 0.2874, 0.0673, 0.9926], ["O", 0.4934, 0.9284, 0.0965], ["Zr", 0.241, 0.4615, 0.2374], ["O", 0.6619, 0.8558, 0.2911], ["O", 0.6566, 0.6915, 0.4257], ["Zr", 0.967, 0.8345, 0.0037], ["O", 0.2617, 0.0899, 0.3269], ["Zr", 0.4857, 0.8343, 0.9436], ["O", 0.1583, 0.6267, 0.2689], ["O", 0.9065, 0.3974, 0.7899], ["O", 0.8415, 0.958, 0.6404], ["O", 0.1112, 0.9963, 0.5293], ["O", 0.8455, 0.142, 0.8969], ["Zr", 0.9605, 0.0793, 0.4934], ["Zr", 0.7275, 0.3006, 0.4043], ["Zr", 0.9666, 0.5347, 0.8731], ["Zr", 0.4607, 0.5917, 0.1148], ["O", 0.0729, 0.2152, 0.9487], ["Si", 0.0621, 0.6785, 0.3653], ["O", 0.68, 0.2577, 0.0169], ["O", 0.574, 0.1936, 0.4269], ["O", 0.225, 0.2368, 0.5416], ["O", 0.4438, 0.7033, 0.2518], ["O", 0.2519, 0.8754, 0.2233], ["Zr", 0.234, 0.9266, 0.4109], ["O", 0.9708, 0.0197, 0.0456], ["Zr", 0.3683, 0.015, 0.1866], ["N", 0.4264, 0.4532, 0.2473], ["O", 0.795, 0.1486, 0.347]]}, "structure_after_r2scan": {"lattice_angstrom": [[11.196, -0.043, 0.026], [-0.043, 11.523, -0.261], [0.026, -0.261, 11.524]], "sites_fractional": [["O", 0.671, 0.7771, 0.7149], ["O", 0.6541, 0.9559, 0.512], ["O", 0.1169, 0.4369, 0.6066], ["O", 0.5548, 0.6661, 0.8645], ["O", 0.9362, 0.8548, 0.8334], ["O", 0.3527, 0.7913, 0.4832], ["Zr", 0.6703, 0.1004, 0.9059], ["Zr", 0.3884, 0.1655, 0.4357], ["Zr", 0.8517, 0.7512, 0.7235], ["O", 0.5995, 0.7141, 0.0775], ["Zr", 0.703, 0.6018, 0.9709], ["O", 0.1079, 0.8122, 0.4131], ["N", 0.9075, 0.2293, 0.1172], ["Zr", 0.898, 0.2863, 0.6439], ["Zr", 0.5126, 0.3028, 0.0973], ["O", 0.8067, 0.7477, 0.012], ["Si", 0.1303, 0.3358, 0.5001], ["O", 0.3363, 0.0439, 0.549], ["O", 0.4133, 0.3401, 0.4452], ["O", 0.0196, 0.6206, 0.7177], ["Si", 0.1522, 0.3349, 0.9972], ["Si", 0.2422, 0.9514, 0.8981], ["Zr", 0.7111, 0.5551, 0.5298], ["O", 0.8109, 0.6143, 0.8231], ["N", 0.1512, 0.3839, 0.366], ["O", 0.3703, 0.7326, 0.0289], ["Zr", 0.8004, 0.8093, 0.4412], ["O", 0.6367, 0.3186, 0.2245], ["O", 0.4864, 0.1794, 0.938], ["N", 0.9869, 0.2776, 0.479], ["Si", 0.953, 0.1616, 0.988], ["O", 0.0523, 0.6851, 0.0145], ["O", 0.3974, 0.5695, 0.4687], ["O", 0.118, 0.4461, 0.927], ["Zr", 0.1972, 0.1035, 0.662], ["O", 0.8567, 0.9726, 0.3809], ["Si", 0.1018, 0.578, 0.6063], ["N", 0.4728, 0.9796, 0.3429], ["O", 0.9105, 0.7128, 0.3397], ["Si", 0.3435, 0.1804, 0.9138], ["O", 0.0536, 0.6027, 0.4778], ["O", 0.7125, 0.0355, 0.18], ["O", 0.1709, 0.9848, 0.7852], ["Zr", 0.7789, 0.3645, 0.1142], ["Zr", 0.7063, 0.8598, 0.1205], ["Si", 0.4535, 0.4583, 0.3892], ["Si", 0.7369, 0.0092, 0.6198], ["O", 0.8886, 0.8857, 0.156], ["O", 0.0235, 0.1646, 0.6622], ["O", 0.4323, 0.1803, 0.1901], ["Zr", 0.0009, 0.2981, 0.2878], ["O", 0.2967, 0.2986, 0.9897], ["Zr", 0.5138, 0.8045, 0.3815], ["Zr", 0.2063, 0.7303, 0.1045], ["O", 0.447, 0.7045, 0.6632], ["O", 0.7759, 0.3888, 0.5409], ["O", 0.8492, 0.3988, 0.2816], ["O", 0.6008, 0.4712, 0.4068], ["N", 0.5903, 0.4764, 0.0534], ["O", 0.6151, 0.5522, 0.6685], ["O", 0.8477, 0.4905, 0.0091], ["O", 0.8424, 0.6749, 0.5582], ["Zr", 0.6587, 0.0399, 0.3534], ["Si", 0.3543, 0.6735, 0.5591], ["O", 0.6669, 0.0484, 0.7371], ["O", 0.3063, 0.1859, 0.7818], ["O", 0.03, 0.1205, 0.3057], ["O", 0.1689, 0.8709, 0.9873], ["O", 0.6626, 0.9379, 0.9561], ["O", 0.3713, 0.8972, 0.8602], ["Si", 0.5716, 0.6762, 0.7248], ["Zr", 0.8954, 0.0573, 0.2023], ["O", 0.2742, 0.5633, 0.0941], ["O", 0.1249, 0.358, 0.137], ["O", 0.2297, 0.644, 0.6197], ["O", 0.8049, 0.1303, 0.5805], ["O", 0.2843, 0.0686, 0.9808], ["O", 0.4996, 0.9217, 0.1025], ["Zr", 0.2243, 0.4761, 0.2392], ["O", 0.6787, 0.8468, 0.2999], ["O", 0.6436, 0.7076, 0.4607], ["Zr", 0.9715, 0.842, 0.9955], ["O", 0.2673, 0.084, 0.3305], ["Zr", 0.494, 0.8256, 0.9517], ["O", 0.1319, 0.6372, 0.2623], ["O", 0.9168, 0.3927, 0.7787], ["O", 0.8413, 0.9069, 0.6109], ["O", 0.1139, 0.0077, 0.5175], ["O", 0.8459, 0.1459, 0.8932], ["Zr", 0.9681, 0.0903, 0.475], ["Zr", 0.7073, 0.3116, 0.3852], ["Zr", 0.9723, 0.5276, 0.8739], ["Zr", 0.459, 0.5927, 0.1232], ["O", 0.0751, 0.2245, 0.9438], ["Si", 0.0493, 0.691, 0.3713], ["O", 0.6742, 0.2471, 0.0201], ["O", 0.5838, 0.186, 0.4271], ["O", 0.2264, 0.2396, 0.5386], ["O", 0.4556, 0.7, 0.2641], ["O", 0.2523, 0.8728, 0.2251], ["Zr", 0.2425, 0.927, 0.414], ["O", 0.9822, 0.0318, 0.0324], ["Zr", 0.3756, 0.0134, 0.1903], ["N", 0.4099, 0.4584, 0.2466], ["O", 0.8061, 0.1741, 0.3391]]}, "run_times": ["r²SCAN and HSE06 on the channel's crystal in our DFT code (4 atoms): 11 s on 16 vCPUs (Intel Xeon).", "melt, quench and vibrations of the glass with PET-MAD, 6 runs (105 atoms): 953 to 1,936 s each on 4 vCPUs (AMD EPYC, Intel Xeon).", "r²SCAN relaxation of the glass in our DFT code, 6 runs (105 atoms): 197 to 907 s each on 16 vCPUs (AMD EPYC, Intel Xeon).", "levels of the glass in our DFT code, once with HSE06 and twice with dielectric-dependent PBE0, 6 runs (105 atoms): 199 to 550 s each on 16 vCPUs (AMD EPYC, Intel Xeon).", "melt and quench of the insulator on the channel with PET-MAD, 10 runs (284 atoms): 659 to 1,683 s each on 16 vCPUs (AMD EPYC, Intel Xeon).", "r²SCAN relaxation of the stack in our DFT code, 10 runs (374 atoms): 329 to 1,297 s each on 16 vCPUs (Intel Xeon)."]}